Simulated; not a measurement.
{"formula": "K4GeO4", "space_group": "P-1", "property": "lattice thermal conductivity", "of": {"temperature_K": 300}, "method": {"name": "the phonons' Boltzmann equation with three-phonon, four-phonon and isotope scattering, and wave-like tunnelling between branches, on forces from r²SCAN", "program": "The DFT code, phono3py 4.13 and FourPhonon 1.3, with our own scripts for the force constants", "known_error": "In our test of r²SCAN near 300 K on 7 crystals with such strongly damped phonons, it was typically a factor of 1.4 from the measured value, and mostly too low."}, "notes": ["The conductivity is a mean over directions, for the perfect lattice as it is at 0 K, whether or not that survives to this temperature.", "The force constants were fitted to the forces in 142 randomly displaced supercells, with Born charges found by perturbation theory with r²SCAN.", "The strongest bonds set the cubic forces' share, which says little of a loosely held atom.", "The carriers' medians are weighted by the heat that each mode carries, and that of the free path needn't be the product of the other two. These medians follow whichever modes still carry the heat, so more scattering can raise them.", "Branches are counted from the lowest at each wavevector.", "The phonons' mesh has 405 wavevectors, and a listed mode's share of the heat is that of all its equivalent wavevectors together. The modes nearest Γ also stand for the longer waves that the mesh misses, so their shares, and those of the lowest frequencies, depend on the mesh. The four-phonon rates are sampled at random, so the lifetime and share of a mode that is scattered mostly that way can be far off.", "Tunnelling between branches is in the conductivity, and is left out of the shares of the heat and of the medians.", "An element's sites are numbered in the order in which the structure lists them.", "Wavevectors q are in the reciprocal axes of the conventional cell.", "The remaining notes are on the crystal's structure and ground state.", "The gap in r²SCAN is typically 20 to 30% too narrow, by our tests."], "caution": "Some of these results are doubtful; see the notes after them.", "values": {"conductivity_W_per_m_K": 1.1, "conductivity_by_axis_W_per_m_K": {"a": 1.2, "b": 1.0, "c": 1.1}, "principal_conductivities_W_per_m_K": [1.0, 1.1, 1.3], "isotopically_pure_conductivity_W_per_m_K": 1.1, "conductivity_in_100_nm_grains_W_per_m_K": 1.0, "conductivity_by_axis_within_one_100_nm_grain_W_per_m_K": {"a": 1.1, "b": 0.96, "c": 1.1}, "frequency_below_which_heat_is_carried_in_100_nm_grains_cm-1": {"50%": 49, "90%": 183}, "percent_of_heat_by_the_lowest_three_branches_in_100_nm_grains": 61, "lattice_thermal_diffusivity_mm2_per_s": 0.58, "isochoric_heat_capacity_MJ_per_m3_K": 1.93, "heat_carriers": {"median_free_path_nm": 5.5, "median_speed_km_per_s": 2.3, "median_lifetime_ps": 2.4, "percent_of_heat_capacity_that_carries_half_the_heat": 0.99}, "frequency_below_which_heat_is_carried_cm-1": {"50%": 44, "90%": 173}, "percent_of_heat_by_frequency_cm-1": {"0 to 50": 57, "50 to 100": 20, "100 to 150": 11, "150 to 200": 5, "200 to 250": 1, "250 to 300": 0, "300 to 350": 1, "350 to 400": 3, "over 400": 3}, "percent_of_heat_by_branch": {"1": 20, "2": 28, "3": 18, "4": 3, "5": 2, "6": 2, "7 to 54": 28}, "modes_that_carry_the_most_heat": [{"branch": 3, "at": "q = (1/9, 0, 0)", "equivalent_wavevectors": 2, "frequency_cm-1": 31, "speed_km_per_s": 5.0, "lifetime_ps": 9.2, "percent_of_heat": 3.4}, {"branch": 3, "at": "q = (0, 0, 1/5)", "equivalent_wavevectors": 2, "frequency_cm-1": 33, "speed_km_per_s": 4.4, "lifetime_ps": 7.5, "percent_of_heat": 2.6}, {"branch": 2, "at": "q = (1/9, 1/9, 0)", "equivalent_wavevectors": 2, "frequency_cm-1": 19, "speed_km_per_s": 2.6, "lifetime_ps": 24, "percent_of_heat": 2.5}, {"branch": 1, "at": "q = (0, 0, 1/5)", "equivalent_wavevectors": 2, "frequency_cm-1": 16, "speed_km_per_s": 3.1, "lifetime_ps": 12, "percent_of_heat": 2.1}, {"branch": 2, "at": "q = (1/9, 0, 0)", "equivalent_wavevectors": 2, "frequency_cm-1": 17, "speed_km_per_s": 3.0, "lifetime_ps": 14, "percent_of_heat": 1.9}, {"branch": 2, "at": "q = (0, 1/9, 0)", "equivalent_wavevectors": 2, "frequency_cm-1": 18, "speed_km_per_s": 2.7, "lifetime_ps": 16, "percent_of_heat": 1.7}, {"branch": 1, "at": "q = (0, 1/9, 0)", "equivalent_wavevectors": 2, "frequency_cm-1": 15, "speed_km_per_s": 2.9, "lifetime_ps": 13, "percent_of_heat": 1.6}, {"branch": 3, "at": "q = (0, 1/9, 0)", "equivalent_wavevectors": 2, "frequency_cm-1": 30, "speed_km_per_s": 4.3, "lifetime_ps": 5.1, "percent_of_heat": 1.4}], "heat_capacity_weighted_anharmonic_linewidth_percent_of_frequency": 5.8, "cubic_forces_at_classical_thermal_displacements_percent_of_harmonic": 20, "four_phonon_percent_of_heat_carrying_phonons_scattering": 17, "tunnelling_percent_of_conductivity": 38}, "structure": {"cell": {"a": 6.319, "b": 6.419, "c": 9.308, "alpha": 72.42, "beta": 80.19, "gamma": 66.5}, "sites": [["K", "2i", 0.2175, 0.4641, 0.1254], ["K", "2i", 0.2466, 0.2701, 0.5367], ["K", "2i", 0.2504, 0.9177, 0.3474], ["K", "2i", 0.2803, 0.0023, 0.9428], ["Ge", "2i", 0.2626, 0.6579, 0.7487], ["O", "2i", 0.0435, 0.7926, 0.8767], ["O", "2i", 0.1105, 0.6693, 0.6015], ["O", "2i", 0.4337, 0.3634, 0.8398], ["O", "2i", 0.4415, 0.8268, 0.6849]], "relaxed_in": "r²SCAN", "starting_structure": "a measured one from the Crystallography Open Database"}, "ground_state": {"method": "r²SCAN", "program": "dft", "energy_above_hull_meV_per_atom": 0, "magnetic_order": "none"}, "notes_on_the_results": {"notes": ["The direction of the lowest principal value lies 37° from b.", "The conductivity would be 14% higher without four-phonon scattering, and unchanged in the relaxation-time approximation.", "Our own correction for the longest sound waves, which phono3py's mesh samples poorly, gives 9% of the conductivity.", "The grains' walls are taken to scatter every phonon. The conductivity in grains includes 0.43 W/(m K) of tunnelling, which was calculated again with the walls' scattering added to the modes' widths. The values by axis within one grain include tunnelling.", "Tunnelling isn't calculated again for the mean values without four-phonon scattering and with one isotope of each element, but is held at 0.43 W/(m K).", "By the fitted force constants, the lowest optical mode at Γ is 61 cm⁻¹, with 79% of its kinetic energy on K (37% on K2 and 18% on K4) and 17% on O; and the lowest mode of the waves that double the cell, at q = (0, 0, 1/2), is 35 cm⁻¹, with 50% of its kinetic energy on K (22% on K1 and 19% on K4), 26% on O (12% on O3) and 24% on Ge. Under 40 cm⁻¹ the fit can be off by tens of cm⁻¹, and can hide a weak instability. A mode can be low because its atoms are heavy, so these shares needn't show which atom is held most loosely.", "At 300 K its phonons are strongly damped. Heat then also shifts their frequencies, which is left out, and can change the value by a third or more.", "A separate calculation of its harmonic spectrum, by frozen waves, found no imaginary mode at its own wavevectors."]}, "run_times": {"this_property": ["Drawing of randomly displaced supercells: 3 s on 4 vCPUs (AMD EPYC).", "r²SCAN single point, 88 runs: from 6 s (72 atoms, 4 k-points) to 26 s (90 atoms, 4 k-points) on 16 vCPUs, summing to 19 min.", "r²SCAN single point, 58 runs: from 11 s (54 atoms, 2 k-points) to 26 s (72 atoms, 2 k-points) on 4 vCPUs (AMD EPYC), summing to 20 min.", "r²SCAN DFPT permittivity and Born charges with their ground state (18 atoms, 32 k-points, further k-points of its own for the field's response): 26 s on 16 vCPUs (AMD EPYC).", "phono3py and FourPhonon, phonon Boltzmann transport with three-phonon scattering and randomly sampled four-phonon processes, after a fit of force constants to given forces (18 atoms, 405 three-phonon q-points): 13 min on 16 vCPUs (AMD EPYC).", "Together these used 10 vCPU-hours."]}}